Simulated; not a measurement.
{"material": "amorphous Sb₂₇In₇Se₆₆", "family": "infrared chalcogenide glasses", "design": {"base": "Se", "second": "In", "second_percent": 7, "third": "Sb", "third_percent": 27, "fourth": null, "fourth_percent": 0}, "nominal_atomic_percent": {"In": 7.0, "Sb": 27.0, "Se": 66.0}, "method": "One cell of this glass. A learned potential (a NEP) made a melt of about 100 atoms at 1400 K. The DFT code then cooled it on r²SCAN+rVV10's own forces, from 1200 to 300 K at 14 K/ps under 0.3 GPa, at Γ, with large-core PAW datasets, a cutoff of 300 eV, a smearing of 0.15 eV, steps of 10 fs and a loose convergence of the electrons. It then relaxed the atoms and the volume at 0 K, with its usual datasets. One cell's values scatter about the glass's. The load was chosen to bring six trial glasses near their measured densities when a learned potential cooled them. So fast a quench leaves more disorder than a real glass has, and the composition may really crystallise or unmix. The DFT code calculated the cells in r²SCAN+rVV10 at Γ, without spin. A cell counts as relaxed if no force is over 0.15 eV/Å. A learned potential proposes how the ions follow a strain or a field, and directions in which it slides are pinned. That can leave one cell's modulus a fifth too high. The moduli are Voigt's averages, an upper bound. Neighbours are counted within 0.4 Å of the sum of their covalent radii but not across four-membered rings, and their means are over the atoms. The mean bond length averages each kind of bond's median. The formation energy is from the elements' crystals, in the same build and at the same cutoff but on their own k-meshes, with no correction. The electrons' responses are plain r²SCAN's. ε∞ and the Born charges are by perturbation theory, on a shifted 2×2×2 mesh. The spectrum is the DFT code's, of independent electrons on a 2×2×2 mesh, with the empty bands raised by HSE06's shift. Tauc's line is fitted where α is 100,000 to 400,000 per cm. The index is at 1550 nm, from that spectrum alone. The index leaves out the defects' absorption, below the Tauc gap or under 0.25 eV in r²SCAN. From that cut up to the foot of the range of Tauc's fit, or to 0.2 eV above the cut if that is higher, ε₂ is capped by a curve of Tauc's form, (1 − cut/E)², which is scaled to meet the spectrum there, so that ε₂ falls to zero with no step. That shape is a choice. The cut, and the share of ε₂ that the cap keeps, are the whole glass's. A nearly gapless cell's index can be a fifth from the others'. In plain r²SCAN this cell's gap is 1.24 eV at Γ, but 1.18 eV on the spectrum's mesh, so a gap at Γ overstates its band gap.", "check_against_measurements": "None of these values has been checked against measurements.", "atoms_in_the_cell": {"In": 7, "Sb": 27, "Se": 66}, "density_g_per_cm3": 5.07, "youngs_modulus_gpa": null, "mean_coordination": 2.6, "mean_bond_length_angstrom": 2.612, "formation_energy_ev_per_atom": -0.209, "static_dielectric_constant": 19.762, "refractive_index": 3.035, "tauc_gap_ev": 1.435, "bulk_modulus_gpa": null, "shear_modulus_gpa": null, "electronic_dielectric_constant": 9.309, "hse06_gap_between_levels_at_gamma_ev": 1.641, "failures": [], "structure_relaxed_by_dft": {"cubic_cell_side_angstrom": 14.497, "positions_angstrom": {"In": [[8.846, 0.287, 1.37], [3.156, 6.141, 2.831], [6.701, 7.555, 1.286], [9.103, 5.598, 5.866], [9.778, 9.126, 3.328], [5.394, 13.98, 4.185], [8.036, 12.501, 6.825]], "Sb": [[8.112, 4.448, 11.115], [1.528, 2.721, 7.171], [5.43, 1.297, 0.367], [4.441, 3.365, 11.801], [10.73, 8.576, 7.483], [11.212, 13.119, 12.23], [0.341, 12.008, 7.823], [8.404, 10.411, 10.234], [13.453, 13.955, 4.519], [4.119, 11.468, 12.531], [14.491, 7.982, 11.3], [4.439, 14.218, 10.284], [6.502, 1.616, 7.497], [2.8, 6.067, 9.227], [9.974, 1.898, 5.069], [3.236, 6.585, 13.232], [0.381, 3.113, 2.866], [0.081, 7.962, 0.936], [7.18, 10.971, 0.537], [12.502, 1.251, 0.276], [3.956, 12.276, 7.117], [13.396, 4.11, 12.958], [9.578, 7.11, 13.617], [6.491, 7.552, 8.561], [13.361, 5.614, 6.248], [5.101, 4.902, 6.035], [1.137, 9.005, 5.703]], "Se": [[6.034, 10.098, 9.192], [0.382, 11.92, 2.146], [0.43, 1.079, 1.342], [14.267, 7.699, 7.441], [11.139, 5.816, 7.663], [5.918, 11.586, 5.554], [4.319, 0.53, 6.47], [7.107, 9.762, 2.828], [3.653, 3.677, 8.54], [1.72, 5.208, 11.531], [3.721, 0.786, 2.439], [13.22, 1.589, 12.278], [6.084, 13.067, 11.939], [9.775, 11.238, 0.862], [7.347, 8.462, 13.318], [10.626, 10.746, 13.231], [2.467, 11.366, 1.26], [0.784, 0.971, 9.066], [10.327, 3.184, 10.565], [12.095, 3.851, 0.68], [11.641, 5.023, 11.188], [12.515, 13.616, 7.043], [10.043, 4.205, 3.95], [9.146, 13.03, 4.584], [3.26, 8.727, 2.841], [6.648, 13.339, 1.814], [12.902, 6.632, 2.441], [1.975, 8.81, 12.729], [12.33, 8.329, 3.977], [9.482, 0.123, 13.321], [13.609, 2.066, 4.973], [4.998, 6.601, 10.561], [9.601, 8.084, 9.852], [7.276, 1.553, 4.944], [13.015, 0.932, 8.507], [2.643, 12.331, 10.562], [2.31, 9.963, 7.817], [9.304, 6.89, 1.746], [8.664, 8.218, 5.846], [13.083, 7.286, 13.392], [4.344, 8.738, 0.731], [8.46, 4.792, 13.663], [14.307, 4.29, 8.286], [3.05, 13.127, 14.254], [7.43, 2.448, 1.46], [3.061, 1.17, 11.901], [2.179, 5.342, 5.039], [4.483, 7.298, 6.913], [6.81, 2.209, 11.496], [9.811, 11.219, 8.187], [10.898, 0.866, 2.854], [7.847, 14.278, 8.656], [10.771, 11.35, 4.432], [6.482, 6.277, 4.197], [7.362, 4.714, 7.581], [2.98, 2.828, 3.53], [1.544, 5.764, 0.709], [13.884, 10.548, 11.446], [1.463, 14.306, 5.097], [4.194, 3.604, 14.41], [13.009, 10.874, 9.312], [13.511, 13.173, 13.581], [5.596, 5.238, 2.184], [13.26, 11.291, 0.568], [13.858, 10.928, 5.688], [2.767, 12.361, 4.751]]}}, "notes_on_the_results": {"why_null": "Values of youngs_modulus_gpa, bulk_modulus_gpa and shear_modulus_gpa that aren't known to be sound are left out."}, "run_times": ["melt and quench on a learned NEP in LAMMPS, and an anneal on PET-MAD-S 1.6, of which only 4 hot melts are used here, 6 runs (100 atoms): 1,409 to 2,095 s each on 4 vCPUs (AMD EPYC).", "r²SCAN+rVV10 dynamics in the DFT code, for one of a quench's four stages, 16 runs (100 atoms): 181 to 277 s each on one H100.", "r²SCAN+rVV10 relaxation, 4 runs (100 atoms): 90 to 213 s each on 8 vCPUs (AMD EPYC).", "r²SCAN optical spectrum and HSE06 levels in the DFT code, 4 runs (100 atoms): 139 to 321 s each on 16 vCPUs (AMD EPYC, Intel Xeon).", "r²SCAN+rVV10 elastic constants in the DFT code, with the ions' moves proposed by the learned potential PET-MAD-S 1.6, 4 runs (100 atoms): 178 to 427 s each on 16 vCPUs (AMD EPYC, Intel Xeon).", "r²SCAN response to a field in the DFT code, 4 runs (100 atoms): 21 to 25 s each on one H100.", "r²SCAN+rVV10 force constants in the DFT code, along moves proposed by the learned potential PET-MAD-S 1.6, 4 runs (100 atoms): 150 to 285 s each on 16 vCPUs (AMD EPYC, Intel Xeon)."]}